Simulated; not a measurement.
{"formula": "InTe", "space_group": "R-3m", "property": "point defect", "of": {"defect": "Sb on Te's site"}, "method": {"name": "HSE06 supercell at one k-point, with the atoms held where r²SCAN+rVV10 left them after a search in PBEsol, and corrected for its size", "program": "VASP 6.6.1, with our DFT code for the band gap and the permittivities, and pydefect 0.10.1 for the correction"}, "notes": ["Charges from +1 to −1 were calculated, in a supercell of 48 atoms whose images lie 12.7 Å apart. There, at one mean-value k-point, away from Γ, VASP relaxed eight defect structures with PBEsol, and then, with r²SCAN+rVV10, the best at each charge that the defect held. A relaxation stops, often at its first step in the second functional, once it is predicted to gain under 4 meV more in the first or 8 meV in the second, and that gain is counted. One that runs out of steps may have up to 50 meV left. The size correction (after Kumagai and Oba) uses a static permittivity of 8.7 to 11.7 by axis.", "Only the nearest neighbours are listed, so longer bonds may be left out.", "A shallow level's depth isn't the hybrid's own, since the model takes its mass and permittivity from the study in r²SCAN.", "The remaining notes are on the crystal's structure and ground state.", "Without spin–orbit coupling, a narrow gap in r²SCAN+rVV10 of a compound of Sb, Te, Hg or Tl can be too wide as well as too narrow."], "caution": "Some of these results are doubtful; see the notes after them.", "structure": {"cell": {"a": 4.317, "c": 26.71}, "sites": [["In", "6c", 0, 0, 0.052], ["Te", "6c", 0, 0, 0.2298]], "relaxed_in": "r²SCAN+rVV10", "starting_structure": "a calculated one from the Alexandria database"}, "values": {"host_band_gap_eV": 0.96, "stable_charges": [0, -1], "transition_levels": [{"charges": "0/-1", "above_valence_band_eV": 0.03, "below_conduction_band_eV": 0.93, "kind": "shallow acceptor"}]}, "ground_state": {"method": "r²SCAN+rVV10", "program": "our DFT code", "energy_above_hull_meV_per_atom": 0, "magnetic_order": "none"}, "notes_on_the_results": {"notes": ["VASP then ran HSE06 on two of the defect's structures and on the perfect cell, with the atoms held. Those are the states that were stable in r²SCAN or might become so, and the hybrid hasn't tested any other charge. The valence-band top is the perfect cell's highest level, moved by r²SCAN's step from its k-point to the true top, and the gap of 1.0 eV is HSE06's by our DFT code. These values leave out spin–orbit coupling, which narrows the ground state's gap by 0.10 eV.", "As the Fermi level rises through the gap, the defect's charge goes from 0 to −1. (0/−1) is shallow: no deeper state of its hole was found, and a hydrogen-like model with a calculated band mass of 0.23 free-electron masses binds it by roughly 0.028 eV. No positive state was found to be stable in the gap.", "Counting from the valence-band top, the study from r²SCAN+rVV10's energies, in the same gap, has (0/−1) shallow, about 0.028 eV from the valence-band top by a hydrogen-like model.", "At a charge of −1, it has 3 In at 2.80 Å, where Te had 3 In at 2.85 Å, and lies 0.3 Å off the site.", "In HSE06 some of the charge is in a band at a charge of 0, so that state is left out.", "These further numbers aren't settled. A state at a charge of 0 isn't counted, since some of the charge is in a band. If it is counted, then by HSE06's own states, at 0 and −1, (0/−1) lies 0.19 eV above the valence-band top. The energy of so spread a hole depends on the cell. At its one k-point, the perfect crystal's highest filled level lies 0.18 eV below the valence-band top, and the hole gains up to 0.08 eV by exchange with itself."], "on_the_method": {"known_error": "Only two deep acceptors' levels were checked, which were 0.06 and 0.13 eV deeper than measured."}}, "run_times": {"this_property": ["Our DFT code, r²SCAN single point, 2 runs (4 atoms): 5 s (81 k-points) and 7 s (338 k-points) on 4 vCPUs (AMD EPYC).", "Our DFT code, r²SCAN single point with band energies, 2 runs (4 atoms, 196 k-points): 7 s (bands at 9 k-points) and 9 s (bands at 88 k-points) on 4 vCPUs (AMD EPYC).", "Our DFT code, HSE06 single point with band energies (4 atoms, 100 k-points, bands at 2 k-points): 6.8 min on 16 vCPUs (AMD EPYC).", "Our DFT code, r²SCAN single point with band energies (4 atoms, 196 k-points, bands at 4 k-points): 7 s on 4 vCPUs (AMD EPYC).", "Our DFT code, r²SCAN DFPT Γ-point phonons, permittivity and Born charges with their ground state (4 atoms, 338 k-points, further k-points of its own for the field's response): 43 s on 16 vCPUs (AMD EPYC).", "pydefect, finite-size charge corrections, 8 runs: 2 to 3 s each on 4 vCPUs (AMD EPYC), summing to 18 s.", "Its runs, timed or not, include those on the perfect crystal, and the semilocal search for the defect's structures."]}}